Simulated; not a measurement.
{"formula": "Tl2CoBr4", "space_group": "P2_1/m", "property": "magnetic ground state among collinear orders", "method": {"name": "r²SCAN+U+rVV10 (U = 2.3 eV on Co)", "program": "dft", "known_error": "On oxides and halides with a U in our tests, it told rightly whether a magnet has a net moment or is an antiferromagnet in 158 of 184, missed measured ordered moments by 0.3 μB on average, and gave an order to 10 of 11 that really have none. Its competing phases and elements may have used any of our builds. Put on one zero, their energies agreed within 0.13 meV per atom in nine of ten, but about one magnetic run in fifty ended in another state."}, "notes": ["The moments are spins alone, and a site's is that within a sphere whose radius is about 0.4 of its atom's shortest bond.", "A label such as Br1 counts that element's sites, in the structure's order.", "The values with spin–orbit coupling rest on a further run, with no atom moved and the spins started along c. All the others leave it out.", "In our tests on five chlorides and bromides, the gap in r²SCAN with a U was up to 1.5 eV too narrow."], "caution": "Some of these results are doubtful; see the notes after them.", "structure": {"cell": {"a": 6.924, "b": 7.269, "c": 9.39, "beta": 109.81}, "sites": [["Tl", "2e", 0.1972, 0.25, 0.0361], ["Tl", "2e", 0.2923, 0.25, 0.585], ["Co", "2e", 0.7993, 0.25, 0.2159], ["Br", "2e", 0.5697, 0.25, 0.3579], ["Br", "2e", 0.6254, 0.25, 0.9449], ["Br", "4f", -0.0288, 0.4921, 0.7147]], "relaxed_in": "r²SCAN+U+rVV10 (U = 2.3 eV on Co)", "starting_structure": "a calculated one, made by putting other elements into a structure from the Materials Project or the Crystallography Open Database and relaxing it with the learned potential PET-OMat"}, "values": {"magnetic_order": "antiferromagnetic", "kind_of_order_is_decided_in_this_method": true, "net_moment_μB_per_formula_unit": 0.0, "site_moments_μB": {"Co": [2.58, -2.58], "Br1": [0.04, -0.04], "Br2": [0.04, -0.04], "Br3": [0.04, -0.04]}, "with_spin_orbit": {"sizes_of_spin_moments_μB": {"Co": 2.57}}, "without_it_on_the_same_k_points": {"sizes_of_spin_moments_μB": {"Co": 2.58}}, "list_of_orders": [{"order": "the ground state's order (spins opposed in half of the Co–Co pairs at 5.95 Å, half at 6.27 Å, half at 6.71 Å and all at 6.92 Å)", "energy_meV_per_magnetic_atom": -1.8}, {"order": "spins opposed in half of the Co–Co pairs at 5.95 Å, half at 6.27 Å, half at 6.71 Å and none at 6.92 Å", "energy_meV_per_magnetic_atom": -1.7}, {"order": "spins opposed in all of the Co–Co pairs at 5.95 Å, all at 6.27 Å, all at 6.71 Å and none at 6.92 Å", "energy_meV_per_magnetic_atom": -1.0}, {"order": "spins opposed in none of the Co–Co pairs at 5.95 Å, none at 6.27 Å, all at 6.71 Å and all at 6.92 Å", "energy_meV_per_magnetic_atom": -0.8}, {"order": "parallel spins", "energy_meV_per_magnetic_atom": 0}]}, "ground_state": {"method": "r²SCAN+U+rVV10", "program": "dft", "energy_above_hull_meV_per_atom": 6}, "notes_on_the_results": {"notes": ["By their coarse meshes of k-points, the list's energies can be several meV off.", "Spins are opposed in half of the Co–Co pairs at 5.95 Å and in half at 6.27 Å. The spins form alternating (110) layers, 4.9 Å apart.", "This is the lowest state found from 16 collinear starts. The list's distances and energies, per Co, are from rougher runs with fewer k-points, on the structure relaxed from parallel spins. With the full k-points, and relaxed only where that promised a gain, this state lies 1.8 meV per Co below parallel spins. Relaxing this order promised next to no gain, so its structure is the one to which the parallel start relaxed. The list leaves out further states, from −0.8 up.", "The electrons with a U may settle in several states, and this is the lowest that a search found in this cell."]}}